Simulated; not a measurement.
{"formula": "Ca5Si4", "space_group": "C2/m", "property": "surface energy and work function", "of": {"face": "(0 0 1)", "terminations": ["Ca, with CaSi at 1.61 Å beneath it as cut", "CaSi, with CaSi at 2.01 Å and CaSi at 3.97 Å beneath it as cut"]}, "method": {"name": "r²SCAN on a slab", "program": "dft", "known_error": "In our r²SCAN tests, work functions were 0.2 eV too low on average and up to 0.7 (37 faces of 16 crystals), and five elements' mean surface energies within 21% of measurement; compounds' are untested."}, "notes": ["The surface stress is rough: in our test on one face of a metal, it went from 0.8 to 1.9 N/m with the mesh and the thickness.", "The cut breaks 16.4 Ca–Ca (3.51 to 3.67 Å) and 16.4 Ca–Si (3.02 to 3.37 Å) bonds per nm², for the two new faces together.", "The slab's two sides differ, so its energy and stress are their means, and any pair of numbers is in the order of the terminations.", "The slab is bare and stoichiometric. A learned potential (PET-OMat) chose its cut and starting positions, from which r²SCAN relaxed it, with its middle held. A reconstruction may have been missed, and no other thickness was tried."], "structure": {"cell": {"a": 10.653, "b": 4.576, "c": 9.902, "beta": 111.62}, "sites": [["Ca", "2a", 0, 0, 0], ["Ca", "4i", 0.1025, 0, 0.3967], ["Ca", "4i", 0.2419, 0, 0.823], ["Si", "4i", 0.3953, 0, 0.3907], ["Si", "4i", 0.4517, 0, 0.1736]], "relaxed_in": "r²SCAN", "starting_structure": "a calculated one from the Alexandria database", "slab": {"atoms": 18, "thickness_A": 18.4, "surface_cell": {"a": 4.58, "b": 5.8, "gamma": 113.2}}}, "values": {"mean_surface_energy_J_per_m2": 0.78, "work_function_eV": [2.93, 3.25], "mean_tensile_surface_stress_averaged_over_directions_N_per_m": 1.6, "outer_atoms_move_out_from_slab_middle_A": [{"Ca": 0.34}, {"Ca": 0.17, "Si": -0.05}]}, "ground_state": {"method": "r²SCAN", "program": "dft", "energy_above_hull_meV_per_atom": 32, "magnetic_order": "none"}, "notes_on_the_results": {"notes": ["Another cut of this face gives 0.79 J/m²."]}, "run_times": {"this_property": ["The learned potential PET-OMat, first guess at the structure, which DFT may not use (9 atoms): 8 s on 4 vCPUs (Intel Xeon).", "The learned potential PET-OMat, screening and relaxations of candidate slabs, 3 runs (at most 112 atoms): from 35 s (1 face) to 4.0 min (15 faces) on 16 vCPUs, summing to 5.5 min.", "r²SCAN relaxation in a fixed cell, 4 runs (cell with vacuum): from 30 s (45 atoms, 16 k-points, 5 steps) to 67 s (36 atoms, 32 k-points, 5 steps) on 16 vCPUs, summing to 3.6 min.", "r²SCAN single point, 8 runs: from 16 s (9 atoms, 1,008 k-points) to 62 s (27 atoms, 72 k-points, cell with vacuum) on 16 vCPUs, summing to 4.7 min.", "Together these used 3.7 vCPU-hours.", "These runs were for 4 cuts of its faces together."]}}